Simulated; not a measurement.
{"formula": "Ba2FePdO6", "space_group": "Fm-3m", "property": "magnetocrystalline anisotropy and orbital moments", "method": {"name": "r²SCAN with spin–orbit coupling, by second variation with a local stand-in for r²SCAN's exchange–correlation kernel in the spins' response", "program": "dft", "known_error": "On 20 ferromagnetic metals in our tests, given their measured structures and orders, it had the measured easy direction for 15 and the anisotropy constant within a factor of two for 10, but another order can reverse its sign."}, "notes": ["The finest k-mesh has 1,568 points, with 145 empty bands and a smearing of 0.1 eV.", "In the calculated order, spins are opposed in half of the Fe–Fe pairs at 5.68 Å and in all at 8.03 Å. The real crystal's pattern can be another.", "The remaining notes are on the crystal's structure and ground state.", "r²SCAN+U can choose the wrong magnetic order, or give one to a crystal that really has none."], "caution": "The crystal's structure or ground state is in some doubt; see the notes after the results.", "values": {"anisotropy_constant_MJ_per_m3": null}, "structure": {"cell": {"a": 8.03}, "sites": [["Ba", "8c", 0.25, 0.25, 0.25], ["Fe", "4a", 0, 0, 0], ["Pd", "4b", 0.5, 0.5, 0.5], ["O", "24e", 0.2492, 0, 0]], "relaxed_in": "r²SCAN+U (U = 2.5 eV on Fe)", "starting_structure": "a calculated one from the Alexandria database"}, "ground_state": {"method": "r²SCAN+U", "program": "dft", "energy_above_hull_meV_per_atom": 78, "magnetic_order": "antiferromagnetic"}, "notes_on_the_results": {"notes": ["None of the figures below is given as a value, since it is an oxide or a halide that comes out as a metal, which is often false and then spoils the anisotropy.", "Spin–orbit coupling is added to the collinear state by second variation. In r²SCAN the spin moments within atomic spheres are Fe ±3.58, O ±0.09 μB. This calculation leaves out the U, so its moments and gap differ from the ground state's.", "The spins come out lying in the plane at right angles to [1 1 −1]. Along [1 1 −1] they cost 0.125 meV per magnetic atom more, so K = −0.155 MJ/m³, to within about 0.302 from the k-points and their smearing. The order has less symmetry than the crystal, and this is for the domain whose spins are reversed by the shortest step along [110] and kept by that along [011].", "Orbital moments within atomic spheres, in second variation, with the spins along [1 1 −1] and then along [1 −1 0], and positive where parallel to the atom's spin: Fe 0.018 and 0.016; O 0.003 and 0.005 μB.", "The remaining notes are on the crystal's structure and ground state.", "The Pd ions lie on a symmetry axis and, by a rough count from the net moment, may have their d level partly filled. Uniform strains that split it led to no clearly lower state, but no run started from a Jahn–Teller distortion that alternates from ion to ion. So r²SCAN+U could have missed a gap that needs such a distortion, or an order of the orbitals or charges.", "The crystal comes out as a metal with its U, which suits insulators: a U favours moments, and an order of charges or orbitals that would open a gap can be missed."]}, "run_times": {"this_property": ["r²SCAN single point with force-theorem magnetic anisotropy, 2 runs (20 atoms, 196 k-points, spin-polarised): 96 s and 5.2 min (1,568-point k-mesh for the non-self-consistent bands) on 16 vCPUs (AMD EPYC).", "pymatgen, Ewald sums of magnetic dipoles: 1 s on 4 vCPUs (AMD EPYC).", "Together these used 1.8 vCPU-hours."]}}